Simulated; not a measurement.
{"formula": "CrIr", "space_group": "Pnma", "property": "relaxed structure and formation energy", "method": {"name": "r²SCAN", "program": "dft", "known_error": "On magnetic metals in our tests, it missed measured formation enthalpies by 0.08 eV per atom and volumes by 2% on average. Its competing phases and elements may have used any of our builds. Put on one zero, their energies agreed within 0.13 meV per atom in nine of ten, but about one magnetic run in fifty ended in another state."}, "notes": ["A learned potential took the relaxation's first steps, and DFT finished it. No distortion of lower symmetry was looked for, except any that an order of spins or orbitals brings, so the crystal may be unstable against one.", "The values with spin–orbit coupling rest on a further run, with no atom moved and the spins started along c. All the others leave it out.", "The hull is built from a list of measured and predicted phases of these elements, in the same method. Most of those were relaxed by a learned potential and then loosely by DFT, which in a few left the potential's cell as it was.", "In our tests the cohesive energies of 22 transition metals missed by 0.4 eV per atom on average, and a compound carries its elements' errors in proportion.", "The states at the Fermi level are averaged over about 0.1 eV.", "The formation energy is relative to antiferromagnetic bcc Cr and fcc Ir.", "r²SCAN puts the magnetic metals Cr, Fe and Co too low in energy beside many of their compounds, so one that has been made can seem unstable, most of all where that element is among its competing phases. In our tests, the formation energies of CoSb, Co₂P, Zr₂Co, HfCo₂, FeGe, FeSi and Cr₃Si lay about 0.1 to 0.2 eV per atom above measured ones, but those of Pt's alloys with Cr or Fe (CrPt₃, FePt, FePt₃ and Fe₃Pt) lay about as far below.", "r²SCAN can give a metal moments that are too large, or that the real one lacks, and can choose the wrong order."], "caution": "Some of these results are doubtful; see the notes after them.", "values": {"formation_energy_eV_per_atom": -0.169, "energy_above_hull_meV_per_atom": 80, "cohesive_energy_eV_per_atom": 5.47, "band_gap_eV": 0.0, "states_at_fermi_level_per_eV_per_atom": 0.84, "unenhanced_sommerfeld_coefficient_mJ_per_K2_per_mol_of_atoms": 1.99, "density_g_per_cm3": 14.96, "volume_Å3_per_atom": 13.55, "magnetic_order": "antiferromagnetic", "kind_of_order_is_decided_in_this_method": true, "net_moment_μB_per_formula_unit": 0.0, "formation_energy_with_spin_orbit_eV_per_atom": -0.172, "band_gap_with_spin_orbit_eV": 0.0, "states_at_fermi_level_with_spin_orbit_per_eV_per_atom": 0.82, "dimensions_of_bonding": 3, "is_polar": false, "nearest_neighbours_Å": {"Cr–Ir": 2.61}, "neighbours": {"Cr": "8 Ir at 2.61 to 2.75 Å and 4 Cr (2 at 2.68 and 2 at 2.71 Å) [anticuboctahedron]", "Ir": "8 Cr at 2.61 to 2.75 Å and 4 Ir (2 at 2.67 and 2 at 2.73 Å) [anticuboctahedron]"}, "lowest_mixture_of_other_formulas": [{"formula": "Cr3Ir5", "space_group": "Cmmm", "share_of_atoms": 0.8, "formation_energy_eV_per_atom": -0.249, "structure_is_from": "Alexandria"}, {"formula": "Cr", "share_of_atoms": 0.2}], "energy_above_that_mixture_meV_per_atom": 29}, "structure": {"cell": {"a": 4.734, "b": 4.294, "c": 5.334}, "sites": [["Cr", "4c", 0.0922, 0.25, 0.127], ["Ir", "4c", 0.0933, 0.25, 0.6338]], "relaxed_in": "r²SCAN", "before_relaxation": {"source": "a calculated one from the Alexandria database", "space_group": "Pnma", "cell": {"a": 4.665, "b": 4.225, "c": 5.33}, "sites": [["Cr", "4c", 0.0843, 0.25, 0.1225], ["Ir", "4c", 0.0927, 0.25, 0.6279]]}}, "notes_on_the_results": {"notes": ["The crystal lies 80 meV per atom above another structure of this formula, one built by analogy with a form of WIr, in space group Pmma. That structure has a formation energy of −0.249 eV per atom and 13.4 Å³ per atom, and is listed with 4 atoms in its primitive cell. On its own mesh of k-points, that structure's gap is zero in r²SCAN.", "In its magnetic order, a distortion shifts atoms by up to 0.01 Å, which is averaged out in the structure that is given."]}, "run_times": {"relaxation_and_ground_state": ["The learned potential PET-OMat, first guess at the structure, which DFT may not use (8 atoms): 11 s on 4 vCPUs (AMD EPYC).", "r²SCAN single point, 15 runs (8 atoms): from 8 s (96 k-points, spin-polarised) to 49 s (300 k-points, spin-polarised, light settings) on 4 vCPUs (Intel Xeon), summing to 6.1 min.", "r²SCAN single point, 14 runs (spin-polarised): from 7 s (16 atoms, 168 k-points, light settings) to 30 s (8 atoms, 864 k-points) on 16 vCPUs, summing to 3.5 min.", "r²SCAN relaxation, 7 runs (spin-polarised): from 12 s (16 atoms, 180 k-points, 6 steps) to 58 s (8 atoms, 360 k-points, 8 steps) on 16 vCPUs, summing to 2.7 min.", "r²SCAN single point, 2 runs (8 atoms, spin-polarised, light settings): 50 s (300 k-points) and 59 s (256 k-points) on 4 vCPUs (Intel Xeon).", "r²SCAN single point with band energies (16 atoms, 432 k-points, bands at 311 k-points, spin-polarised): 89 s on 16 vCPUs (Intel Xeon).", "r²SCAN single point with density of states (16 atoms, 96 k-points, 768-point k-mesh for the density of states, spin-polarised): 18 s on 16 vCPUs (AMD EPYC).", "r²SCAN+SOC single point with density of states (16 atoms, 96 k-points, 768-point k-mesh for the density of states): 2.1 min on 16 vCPUs (Intel Xeon).", "Together these used 3.2 vCPU-hours."]}}